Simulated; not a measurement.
{"what": "The least recoil energy that knocks TiO₂ off a surface, as in sputtering and in the ion step of plasma atomic layer etching", "surface": "bare TiN(100), then modified (N replaced by O: 2 in the cell, or 2.8 per nm²)", "kick": "It's given to the group TiO₂, led by its Ti, with ligands that it shared with its neighbours, along the outward normal. All its atoms get the same velocity, whereas a real collision usually hits one. Of a recoil of the Ti alone, only 60% would be the motion of the group as a whole, so its threshold could be quite different.", "series": "Other records change the material, its ending, the modifier, its coverage, the kicked atoms or the angle.", "method": "Born–Oppenheimer molecular dynamics in plane-wave PAW DFT, with r²SCAN in VASP, a cutoff of 400 eV and no dipole correction. It has a shifted 2×2 mesh, Gaussian smearing of 0.2 eV, whose free energy it follows, and the PAW files N, O and Ti_pv.", "search": "The kicked atoms are given one common velocity, and the rest start still, at 0 K. Velocity Verlet moves them on VASP's forces, with no thermostat and a time step that keeps each move under about 0.1 Å. As bonds stretch, the electrons are solved again from spin-polarised starts, and a lower state is taken. A trial near the threshold then goes back to about where that state became the lower. The energy that it still gains is added to the outward motion of the kicked atoms and their ligands. A trial ends once the leading atom has turned back, or has come clear, with whatever it carries, by 2.5 Å more than the covalent radii's sum and at least 4 Å, or by 0.8 Å less once it's over the whole slab and pulled by under 0.2 eV/Å. One that does neither in 1.6 ps or 700 steps, or that nears the slab's next image, counts as not leaving. One that is clear counts as leaving if it has energy to spare. That is its kinetic energy along the normal, less the binding that remains and the numerical drift of the total energy, of which a hot molecule, or one with atoms that weren't kicked, is charged only its rise's share. The binding comes from the slab and the fragment calculated apart, each neutral and as it stands. Kicks are tried until one that takes it off and one that doesn't lie within 6%. That assumes that a stronger kick never does less, which can fail where the atom runs into others or can take them with it. Where that seemed likely, a weaker kick was tried too.", "limits": "This is one site and one direction, and counts only the first flight. What leaves is taken to be neutral, and the electrons stay in their lowest state that was found. Their total spin is free to change, which a real flight may be too quick for, and would then cost more. There are no vibrations, which would spread the threshold, and no spin–orbit coupling, which would lower it for a heavy open-shell atom. It isn't the ion energy at which sputtering begins, since an ion passes on only part of its energy, and that has to be turned outwards.", "check_against_measurements": "Three thresholds in r²SCAN were checked against electron-beam damage. A threshold's largest part is the energy to free an atom, which was checked by 24 elements' cohesive energies, without zero-point or spin–orbit terms. In r²SCAN those are a mean of 0.36 eV (6%) off, and the differences between elements 0.51 eV (25%), of which 94% have the right sign. The three thresholds meet the marks that were set beforehand, and those differences miss theirs, of 20%. Neither check has a surface of this sort, so it's unchecked.", "slab": "Ti₃₂N₃₀O₂, over 71 Å². The slab was cut from the bulk crystal, with 4 atomic layers. The lowest 2 are held at the bulk's places. The modified layer is the lowest, in r²SCAN+rVV10 in our DFT code, of those that learned potentials proposed after 8,109 trial structures. A plasma leaves a layer that is less ordered, and often thicker. Its lattice is r²SCAN+rVV10's, from our DFT code. Its free atoms were relaxed in r²SCAN in VASP, to a largest force of 0.03 eV/Å.", "threshold_in_r²SCAN": {"eV": 15.9, "between_eV": [15.34, 16.18], "found": "where the spare energy vanishes, by interpolation", "the_Ti_leaves_just_above_it_as": "TiO₂", "ratio_to_the_frozen_removal_energy": 0.97}, "the_kicked_atoms": {"about": "In r²SCAN, before the kick. Bonds are judged by distance, up to 1.25 times the covalent radii's sum, but none is counted between a compound's cations, and only one for an H on a non-metal. Bader's charges scatter by about 0.1 e between like atoms.", "kicked_mass_Da": 79.9, "depth_of_the_Ti_under_the_highest_atom_Å": 0.22, "bonds_to_the_rest_Å": {"Ti–N": [2.02, 2.02, 2.03], "O–Ti": [2.18, 2.18, 2.18, 2.18, 2.26, 2.26, 2.26, 2.26]}, "bonds_within_the_group_Å": {"Ti–O": [2.19, 2.19]}, "Bader_charges_e": {"the_kicked_Ti": 1.74, "the_whole_group": -1.1, "mean_of_the_atoms_that_hold_it": {"N": -1.76, "Ti": 1.74}}}, "frozen_removal_energy": {"about": "The energy to take the kicked atoms far away with every atom frozen, theirs and the slab's, as single points on the r²SCAN structure. The slab and the free atoms are each neutral, and each the lowest that a few starting spins led to. The other methods start from r²SCAN's electronic states, and only rVV10 has long-range dispersion. Nothing relaxes, so it's more than a desorption energy.", "eV": {"r²SCAN": 16.36, "r²SCAN+rVV10": 16.85, "PBEsol": 16.89, "RPBE": 13.99}, "the_methods": "agree that it costs energy", "spread_eV": 2.9, "spread_%_of_r²SCAN's": 17.7, "moments_in_r²SCAN_μB": {"free TiO₂": 0, "the slab that is left": 0.0}}, "trials_in_r²SCAN": [{"kick_eV": 15.34, "outcome": "TiO₂ comes clear, but would fall back", "after_fs": 256, "steps_calculated": 116, "highest_rise_of_the_group's_centre_Å": 4.43, "kinetic_energy_along_the_normal_eV": 0.0, "binding_that_remains_eV": 0.13, "spare_eV": -0.28, "gained_by_changes_of_spin_state_eV": 0.01, "drift_of_the_total_energy_%_of_the_kick": 2.3}, {"kick_eV": 16.18, "outcome": "TiO₂ leaves", "after_fs": 204, "steps_calculated": 101, "highest_rise_of_the_group's_centre_Å": 5.32, "kinetic_energy_along_the_normal_eV": 0.7, "spare_eV": 0.13, "drift_of_the_total_energy_%_of_the_kick": -0.6}, {"kick_eV": 23.2, "outcome": "TiO₂ leaves", "after_fs": 83, "steps_calculated": 61, "highest_rise_of_the_group's_centre_Å": 4.62, "kinetic_energy_along_the_normal_eV": 8.42, "binding_that_remains_eV": 0.17, "spare_eV": 8.24, "gained_by_changes_of_spin_state_eV": 0.04, "drift_of_the_total_energy_%_of_the_kick": 0.1}], "the_slowest_flight_that_left": {"about": "In r²SCAN, after the kick of 16.18 eV. The rise, the kinetic energy and the pull are along the normal, for the centre of mass of the kicked atoms with any ligands that hung on them, less any that have broken away. Their moment is that within the PAW spheres, which hold only part of it.", "columns": ["fs", "rise_Å", "kinetic_energy_eV", "the_cell's_potential_energy_eV", "pull_back_eV_per_Å", "moment_μB"], "rows": [[8.63, 0.53, 14.49, 1.68, 4.07, 0.7], [17.86, 1.05, 11.99, 3.89, 5.48, 0.91], [27.6, 1.54, 9.05, 5.99, 6.26, 0.91], [40.03, 2.07, 6.13, 7.4, 4.37, 0.66], [53.67, 2.56, 4.65, 9.28, 2.19, 0.46], [69.93, 3.06, 3.16, 11.27, 3.68, 1.0], [90.34, 3.53, 1.68, 10.94, 1.54, 0.47], [116.22, 4.02, 1.26, 12.92, 0.88, 0.33], [145.8, 4.5, 1.0, 11.03, 0.36, 0.07], [181.32, 5.02, 0.8, 10.55, 0.29, 0.02]], "hardest_pull_eV_per_Å": 6.26, "at_a_rise_of_Å": 1.54, "as_TiO₂_comes_clear": {"angle_from_the_normal_deg": 24, "kinetic_energy_of_its_sideways_motion_eV": 0.13, "kinetic_energy_of_its_rotation_and_vibration_eV": 2.99, "kinetic_energy_of_the_slab_eV": 1.17, "largest_move_of_an_atom_of_the_slab_Å": 0.2}}, "tests_of_the_method": {"The frozen removal energy in r²SCAN on a shifted 4×4 mesh": {"eV": 16.57, "difference_eV": 0.22, "difference_%": 1.3}}, "structure": {"about": "In Å, with atoms counted from 0.", "cell": [[8.449, 0.0, 0.0], [0.0, 8.449, 0.0], [0.0, 0.0, 20.4]], "symbols": ["Ti", "Ti", "Ti", "Ti", "Ti", "Ti", "Ti", "Ti", "N", "N", "N", "N", "N", "N", "N", "N", "Ti", "Ti", "Ti", "Ti", "Ti", "Ti", "Ti", "Ti", "N", "N", "N", "N", "N", "N", "N", "N", "Ti", "Ti", "Ti", "Ti", "Ti", "Ti", "Ti", "Ti", "N", "N", "N", "N", "N", "N", "Ti", "Ti", "Ti", "Ti", "Ti", "Ti", "Ti", "Ti", "N", "N", "N", "N", "N", "N", "N", "N", "O", "O"], "positions": [[2.112, 4.224, 2.0], [4.224, 6.336, 2.0], [2.112, 0.0, 2.0], [4.224, 2.112, 2.0], [6.336, 4.224, 2.0], [0.0, 6.336, 2.0], [6.336, 0.0, 2.0], [0.0, 2.112, 2.0], [4.224, 4.224, 2.0], [6.336, 6.336, 2.0], [4.224, 0.0, 2.0], [6.336, 2.112, 2.0], [0.0, 4.224, 2.0], [2.112, 6.336, 2.0], [0.0, 0.0, 2.0], [2.112, 2.112, 2.0], [4.224, 4.224, 4.112], [6.336, 6.336, 4.112], [4.224, 0.0, 4.112], [6.336, 2.112, 4.112], [0.0, 4.224, 4.112], [2.112, 6.336, 4.112], [0.0, 0.0, 4.112], [2.112, 2.112, 4.112], [6.336, 4.224, 4.112], [0.0, 6.336, 4.112], [6.336, 0.0, 4.112], [0.0, 2.112, 4.112], [2.112, 4.224, 4.112], [4.224, 6.336, 4.112], [2.112, 0.0, 4.112], [4.224, 2.112, 4.112], [6.344, 4.214, 6.312], [-0.008, 6.347, 6.312], [6.356, 0.019, 6.189], [-0.019, 2.092, 6.189], [2.098, 4.211, 6.241], [4.238, 6.351, 6.241], [2.102, 0.008, 6.312], [4.234, 2.104, 6.312], [0.004, 4.212, 6.263], [2.123, 6.326, 6.255], [-0.003, 0.003, 6.262], [2.101, 2.116, 6.262], [6.332, 6.348, 6.263], [4.237, -0.004, 6.263], [0.015, 4.33, 8.29], [2.122, 6.327, 8.286], [0.105, -0.105, 8.286], [2.22, 2.127, 8.29], [4.214, 4.235, 8.286], [6.322, 6.229, 8.29], [4.118, -0.015, 8.29], [6.23, 2.218, 8.285], [6.348, 4.218, 8.501], [4.246, 6.357, 8.45], [-0.012, 6.344, 8.502], [4.213, 4.236, 6.254], [2.105, 0.012, 8.502], [2.092, 4.203, 8.449], [4.231, 2.101, 8.501], [6.339, 2.109, 6.262], [-0.04, 2.076, 8.366], [6.372, 8.489, 8.366]], "held_atoms": [0, 1, 2, 3, 4, 5, 6, 7, 8, 9, 10, 11, 12, 13, 14, 15, 16, 17, 18, 19, 20, 21, 22, 23, 24, 25, 26, 27, 28, 29, 30, 31], "kicked_atoms": [48, 62, 63], "direction_of_the_kick": [0, 0, 1], "moves_of_over_0.2_Å_by_the_end_of_the_trial_at_16.18_eV": {"Ti 48": [-0.93, 0.95, 4.95], "O 62": [-0.29, -0.06, 5.89], "O 63": [0.04, 0.34, 5.87]}}, "run_times": ["r²SCAN relaxation in VASP (64 atoms): 721 s on 32 vCPUs (AMD EPYC).", "single point in VASP (r²SCAN), 7 runs (61 to 64 atoms): 146 to 882 s each on 32 vCPUs (AMD EPYC, Intel Xeon).", "single points of a free atom or molecule in VASP, in several spin states (r²SCAN), 4 runs (3 atoms): 105 to 278 s each on 16 vCPUs (AMD EPYC).", "a leg of a r²SCAN trajectory in VASP, 12 runs (64 atoms): 1,362 to 4,743 s each on 32 vCPUs (AMD EPYC, Intel Xeon).", "single points in VASP (r²SCAN, r²SCAN+rVV10, PBEsol, RPBE), 2 runs (61 to 64 atoms): 175 to 314 s each on 32 vCPUs (Intel Xeon).", "single points of a free atom or molecule in VASP, in several spin states (r²SCAN, r²SCAN+rVV10, PBEsol, RPBE) (3 atoms): 559 s on 16 vCPUs (Intel Xeon).", "r²SCAN single point in VASP, with Bader's charges by critic2 (64 atoms): 137 s on 32 vCPUs (AMD EPYC)."]}